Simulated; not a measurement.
{"formula": "KSnO(PO4)", "space_group": "Pna2_1", "property": "point defect", "of": {"defect": "Sb on Sn's site", "site": ["Sn", "4a", 0.2482, 0.7548, 0.8029]}, "method": {"name": "HSE06 supercell at one k-point, with the atoms held where r²SCAN left them after a search in PBEsol, and corrected for its size", "program": "VASP 6.6.1, with our DFT code for the band gap and the permittivities, and pydefect 0.10.1 for the correction"}, "notes": ["Charges from +1 to −1 were calculated, in a supercell of 128 atoms whose images lie 12.6 Å apart. There, at one mean-value k-point, away from Γ, VASP relaxed twelve defect structures with PBEsol, and then, with r²SCAN, the best at each charge that the defect held. A relaxation stops, often at its first step in the second functional, once it is predicted to gain under 4 meV more in the first or 8 meV in the second, and that gain is counted. One that runs out of steps may have up to 50 meV left. The size correction (after Kumagai and Oba) uses a static permittivity of 6.8 to 8.5 by axis. Of two sites it is on the one that is lowest at a charge of +1, by 0.12 eV in PBEsol. Its other charges were started only there, and on another site its levels may differ.", "VASP then ran HSE06 on three of the defect's structures and on the perfect cell, with the atoms held. Those are the states that were stable in r²SCAN or might become so, and the hybrid hasn't tested any other charge. The valence-band top is the perfect cell's highest level, moved by r²SCAN's step from its k-point to the true top, and the gap of 5.2 eV is HSE06's by our DFT code. These values leave out spin–orbit coupling, which hardly changes the ground state's gap.", "Only the nearest neighbours are listed, so longer bonds may be left out.", "The remaining notes are on the crystal's structure and ground state.", "The gap in r²SCAN is typically 20 to 30% too narrow, by our tests."], "caution": "Some of these results are doubtful; see the notes after them.", "values": {"host_band_gap_eV": 5.18, "stable_charges": [1, -1], "transition_levels": [{"charges": "+1/-1", "above_valence_band_eV": 4.08, "below_conduction_band_eV": 1.1}]}, "structure": {"cell": {"a": 13.192, "b": 6.553, "c": 10.789}, "sites": [["K", "4a", 0.1099, 0.1955, 0], ["K", "4a", 0.1271, 0.7757, 0.2575], ["Sn", "4a", 0.1271, 0.4978, 0.5536], ["Sn", "4a", 0.2482, 0.7548, 0.8029], ["P", "4a", 0.0009, 0.6575, 0.8035], ["P", "4a", 0.1762, 0.0012, 0.5508], ["O", "4a", 0.0133, 0.4884, 0.4151], ["O", "4a", 0.0135, 0.5212, 0.6868], ["O", "4a", 0.0923, 0.206, 0.2823], ["O", "4a", 0.0924, 0.7971, 0.8254], ["O", "4a", 0.1059, 0.8164, 0.529], ["O", "4a", 0.1073, 0.1859, 0.5739], ["O", "4a", 0.2282, 0.4847, 0.4168], ["O", "4a", 0.2357, 0.5352, 0.6781], ["O", "4a", 0.245, 0.0276, 0.4364], ["O", "4a", 0.2495, 0.9685, 0.6598]], "relaxed_in": "r²SCAN", "starting_structure": "a calculated one from the Materials Project"}, "ground_state": {"method": "r²SCAN", "program": "our DFT code", "energy_above_hull_meV_per_atom": 0, "magnetic_order": "none"}, "notes_on_the_results": {"notes": ["As the Fermi level rises through the gap, the defect's charge goes from +1 to −1. (+1/−1) lies 4.08 eV above the valence-band top and 1.10 eV below the conduction-band bottom. It takes more than one electron at once (negative U), and there the charge 0 lies 0.12 eV higher.", "Counting from the valence-band top, the study from r²SCAN's energies, in the same gap, has (+1/−1) at 4.06 eV.", "At a charge of +1, it has 6 O at 1.89 to 2.06 Å, where Sn had 6 O at 1.97 to 2.14 Å. At a charge of −1, it has 6 O at 2.08 to 2.51 Å, where Sn had 6 O at 1.97 to 2.14 Å.", "HSE06 often makes so wide a gap too narrow, by a few tenths of an eV or, in the widest, by over 2 eV, so levels may lie further from one edge or both than is given, and one just inside the true gap may be missed."], "on_the_method": {"known_error": "Twenty donors' levels were 0.13 eV from measured ones on average, but the eight deeper than 0.1 eV were 0.3 off and the worst 1.2."}}, "run_times": {"this_property": ["Our DFT code, r²SCAN single point (64 atoms, 12 k-points): 13 s on 16 vCPUs (Intel Xeon).", "Our DFT code, HSE06 single point (64 atoms, 8 k-points): 2.7 min on 32 vCPUs (Intel Xeon).", "Our DFT code, r²SCAN single point with band energies (64 atoms, 45 k-points, bands at 4 k-points): 51 s on 16 vCPUs (Intel Xeon).", "Our DFT code, r²SCAN DFPT Γ-point phonons, permittivity and Born charges with their ground state (64 atoms, 12 k-points, further k-points of its own for the field's response): 6.8 min on 16 vCPUs (AMD EPYC).", "pydefect, finite-size charge corrections, 13 runs: 2 to 6 s each on 4 vCPUs, summing to 37 s.", "Its runs, timed or not, include those on the perfect crystal, and the semilocal search for the defect's structures."]}}